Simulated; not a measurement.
{"formula": "W2Ir5Pt", "space_group": "Amm2", "property": "Bader charges", "method": {"name": "r²SCAN, with Bader's analysis of the density", "program": "our DFT code", "known_error": "In our tests on over 100 crystals, our DFT code's and VASP's mean charges of an element differed by 0.01 e in the median, and by about 0.3 e at most, in perchlorates, where our DFT code's match a calculation with all the electrons."}, "notes": ["A Bader charge is not an oxidation state: in a salt it's usually smaller, and in an alloy it also counts how the atoms share the space.", "Our own script averages the atoms' charges, and gives any maximum of the density on a bond between two like atoms of a non-metal or metalloid to those atoms.", "Electrons between the atoms, as in an electride, count as an atom's unless the density has a maximum there.", "The values leave out spin–orbit coupling."], "structure": {"cell": {"a": 4.415, "b": 5.535, "c": 9.541}, "sites": [["W", "2a", 0, 0, 0], ["W", "2b", 0.5, 0, 0.3287], ["Ir", "2a", 0, 0, 0.4991], ["Ir", "4d", 0, 0.2473, 0.2476], ["Ir", "4e", 0.5, 0.2469, 0.5793], ["Pt", "2b", 0.5, 0, 0.8322]], "relaxed_in": "r²SCAN", "starting_structure": "a calculated one from the Open Quantum Materials Database"}, "values": {"mean_charges_e": {"W": 1.35, "Ir": -0.43, "Pt": -0.54}, "mean_basin_volumes_Å3": {"W": 12.1, "Ir": 15.4, "Pt": 15.5}}, "ground_state": {"method": "r²SCAN", "program": "our DFT code", "energy_above_hull_meV_per_atom": 48, "magnetic_order": "none"}, "run_times": {"this_property": ["Our DFT code, r²SCAN single point with Bader charges (8 atoms, 756 k-points): 45 s on 4 vCPUs (AMD EPYC)."]}}